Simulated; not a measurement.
{"formula": "BeCl2", "space_group": "Ibam", "property": "relaxed structure and ground state", "method": {"name": "vdW-DF3-opt2", "program": "VASP 6.6.1", "in_general": "The crystal is relaxed with density functional theory in VASP, a plane-wave PAW code, using vdW-DF3-opt2, a nonlocal van der Waals functional, with spin. DFT starts from a learned potential's guess (PET-MAD or PET-OMat) where that lies near the starting structure, and from the starting structure too where the guess goes far. A few collinear magnetic orders are tried wherever a moment survives, and the relaxation keeps the starting symmetry unless such an order lowers it. All this is at 0 K, for perfectly ordered crystals, without zero-point energy, spin–orbit coupling or a Hubbard U. VASP gives the energies, forces and stresses, and our own optimiser moves the atoms and the cell, with the stress corrected for the finite cutoff."}, "structure": {"cell": {"a": 5.105, "b": 9.63, "c": 5.208}, "sites": [["Be", "4a", 0, 0, 0.25], ["Cl", "8j", 0.2154, 0.1145, 0]], "relaxed_in": "vdW-DF3-opt2", "starting_structure": "a measured one from the Crystallography Open Database", "before_relaxation": {"space_group": "Ibam", "cell": {"a": 5.285, "b": 9.807, "c": 5.227}, "sites": [["Be", "4a", 0, 0, 0.25], ["Cl", "8j", 0.207, 0.1117, 0]]}}, "values": {"volume_Å3_per_atom": 21.34, "density_g_per_cm3": 2.07, "formation_energy_eV_per_atom": -1.602, "band_gap_eV": 6.25, "least_direct_gap_eV": 6.46, "magnetic_order": "none"}, "measured": ["Measured at an unlisted temperature: a = 5.285 Å, b = 9.807 Å and c = 5.227 Å (Zhurnal Neorganicheskoi Khimii 45, 1619, 2000; COD 1526848). The relaxed volume is 5.5% smaller. In the measured cell, the relaxed fractional coordinates put every atom within 0.06 Å of its measured place."], "notes_on_the_results": {"notes": ["Relaxed BeCl₂: space group Ibam, 6 atoms in the primitive cell, 21.34 Å³ per atom, 2.07 g/cm³", "Neighbours: Be has 4 Cl at 2.03 Å [BeCl₄ tetrahedron, angles 100 to 114°]. Cl has 2 Be at 2.03 Å (80° apart). The shortest Be–Be distance is 2.60 Å.", "The strongest bonds, judged by their lengths, form chains, and the shortest contact between those is Cl–Cl at 3.65 Å.", "Formation energy: −1.602 eV per atom, from hcp Be (space group P6_3/mmc) and Cl₂ molecules.", "Magnetism: no moments survive from a start with parallel spins.", "Band gap (vdW-DF3-opt2): 6.25 eV, indirect, from a point near k = (0.53, 0, 0) to Γ. The least direct gap is 6.46 eV, at Γ. Here k is in the reciprocal axes of the conventional cell."]}, "run_times": {"this_calculation": ["VASP, vdW-DF3-opt2 single point (6 atoms, 32 k-points, spin-polarised, light settings): 20 s on 16 vCPUs (Intel Xeon).", "The learned potential PET-OMat, finite-difference Hessian to precondition DFT's relaxation, 3 runs (6 atoms): 8 to 10 s each on 4 vCPUs (Intel Xeon), summing to 27 s.", "VASP, vdW-DF3-opt2 relaxation, 3 runs (6 atoms): from 73 s (36 k-points, 3 steps) to 1.8 min (32 k-points, 6 steps) on 16 vCPUs, summing to 4.3 min.", "VASP, vdW-DF3-opt2 single point with band energies (6 atoms, 75 k-points, bands at 107 k-points): 48 s on 16 vCPUs (Intel Xeon).", "Together these used 90 vCPU-minutes."]}}